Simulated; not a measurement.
{"material": "amorphous Sb₂₀Si₁₉Se₃₉.₆S₂₁.₄", "family": "chalcogenide glasses", "design": {"Ge": 0, "As": 0, "Sb": 20, "Si": 19, "Ga": 0, "chalcogens": {"Se": 65, "S": 35}}, "nominal_atomic_percent": {"Sb": 20, "Si": 19, "Se": 39.65, "S": 21.35}, "method": "One small cell of this glass, which a learned potential quenched from the melt. r²SCAN-D3 in the DFT code relaxed the atoms without spin, in a cell whose volume the potential had set, and HSE06 was run on the result. A gap lies between a cell's highest filled and lowest empty levels at Γ. The gap without tail states leaves about four orbitals per hundred atoms out of each band. The formation energy is from the elements' crystals, with no correction. The quench is many orders of magnitude faster than any real melt's, and the glass has no hydrogen or pores, so a deposited film may be denser or lighter. This composition may crystallise or unmix when it is really melted. In tests r²SCAN-D3 lowered the potential's resting cells by 20 to 75 meV/atom, so the potential's structures are approximate. No glass with Sb and without Ge was compared with measurements. In such selenides this potential has given Sb four Se at 2.72 Å, where measured Ge–Ga–Sb–Se glasses have three at 2.58 Å, so this network may be its artefact.", "check_against_measurements": "None of these values has been checked against measurements.", "atoms_in_the_cell": {"S": 17, "Sb": 16, "Se": 32, "Si": 16}, "shows_crystalline_order": false, "formation_energy_ev_per_atom": -0.362, "r2scan_gap_ev": 0.89, "r2scan_gap_without_tail_states_ev": 1.875, "hse06_gap_ev": 1.24, "hse06_gap_without_tail_states_ev": 2.321, "relaxation": {"converged": true, "steps": 19, "energy_change_ev": -2.484, "largest_force_left_ev_per_angstrom": 0.057}, "structure_from_the_learned_potential": {"cubic_cell_side_angstrom": 13.641, "positions_angstrom": {"S": [[4.843, 7.58, 3.946], [0.451, 7.99, 0.801], [9.66, 13.118, 2.19], [10.91, 1.064, 12.81], [10.476, 11.805, 5.321], [12.842, 2.352, 7.876], [3.32, 6.203, 6.892], [1.606, 3.073, 5.618], [2.386, 9.251, 5.664], [5.847, 8.737, 6.806], [7.724, 4.108, 10.284], [7.653, 5.911, 13.307], [11.33, 4.238, 10.481], [2.114, 0.03, 4.148], [10.698, 2.862, 2.104], [2.443, 10.678, 2.075], [0.649, 1.417, 1.063]], "Sb": [[3.637, 2.797, 2.073], [9.848, 10.911, 9.624], [5.782, 0.136, 7.899], [12.735, 10.564, 10.231], [6.304, 13.566, 3.607], [3.001, 4.903, 4.787], [3.412, 11.09, 10.296], [6.336, 11.484, 12.557], [12.679, 3.301, 0.575], [0.187, 12.511, 5.064], [12.612, 12.061, 0.877], [4.259, 4.262, 13.237], [5.709, 3.789, 5.285], [8.739, 0.975, 11.603], [9.05, 7.44, 2.817], [0.175, 10.456, 2.972]], "Se": [[11.593, 7.62, 3.574], [0.933, 12.057, 12.772], [4.451, 0.102, 1.605], [3.251, 1.197, 12.006], [5.489, 7.08, 10.951], [9.982, 4.697, 7.399], [4.988, 1.202, 5.601], [13.588, 1.655, 11.07], [8.898, 11.972, 11.989], [10.279, 13.297, 8.673], [12.518, 0.832, 3.963], [13.639, 5.641, 7.901], [7.289, 11.881, 6.959], [8.106, 6.279, 4.993], [1.853, 4.635, 12.292], [6.765, 9.298, 0.328], [9.091, 1.273, 5.437], [11.202, 10.056, 13.509], [7.686, 1.679, 0.243], [13.39, 10.203, 7.689], [9.161, 7.188, 10.188], [3.181, 12.05, 7.883], [4.237, 6.595, 0.767], [8.02, 9.561, 3.896], [6.071, 3.406, 2.771], [5.963, 10.682, 10.155], [0.118, 4.796, 2.455], [2.775, 3.208, 8.88], [12.94, 8.034, 10.852], [5.032, 11.424, 4.263], [11.216, 6.359, 0.021], [2.85, 8.764, 9.314]], "Si": [[7.487, 6.03, 11.192], [10.453, 13.594, 4.149], [4.065, 7.943, 5.915], [12.663, 6.668, 1.783], [9.82, 1.308, 0.998], [11.952, 4.213, 8.433], [6.001, 7.303, 13.181], [1.136, 0.674, 12.757], [9.546, 5.02, 9.605], [12.457, 8.221, 13.061], [3.3, 12.304, 3.096], [0.924, 3.59, 7.556], [1.932, 2.779, 10.96], [9.255, 12.971, 6.664], [2.033, 10.028, 7.621], [6.683, 8.051, 4.946]]}}, "structure_relaxed_by_dft": {"cubic_cell_side_angstrom": 13.641, "positions_angstrom": {"S": [[4.723, 7.724, 4.209], [0.266, 7.898, 0.96], [9.479, 13.267, 2.296], [10.83, 0.508, 12.667], [10.678, 12.007, 5.198], [12.977, 2.533, 7.809], [3.732, 6.062, 7.22], [1.649, 3.145, 5.489], [2.456, 9.234, 6.061], [6.016, 8.684, 7.021], [7.94, 4.349, 10.021], [7.328, 5.854, 13.219], [11.463, 4.311, 10.464], [2.198, 13.633, 3.69], [10.568, 2.84, 1.604], [2.465, 10.292, 2.46], [0.603, 1.583, 0.902]], "Sb": [[3.559, 2.876, 2.218], [9.88, 10.754, 9.272], [6.184, 0.514, 7.91], [12.659, 10.465, 10.203], [6.279, 13.352, 3.976], [3.174, 4.838, 4.461], [3.167, 11.611, 10.347], [5.966, 11.25, 12.102], [12.691, 3.386, 0.183], [0.344, 12.73, 5.01], [12.736, 12.055, 1.117], [4.016, 4.324, 13.376], [5.747, 3.738, 5.234], [8.741, 0.479, 11.335], [8.992, 7.474, 2.872], [0.158, 10.364, 3.27]], "Se": [[11.466, 7.425, 3.751], [1.189, 12.007, 13.206], [4.915, 12.998, 1.787], [3.347, 1.15, 12.088], [5.523, 7.16, 10.687], [10.459, 5.328, 7.425], [4.772, 1.229, 5.738], [0.075, 1.349, 10.913], [8.579, 11.446, 11.596], [10.75, 13.16, 8.658], [12.653, 0.956, 3.722], [0.539, 5.657, 8.184], [7.589, 12.228, 6.856], [7.955, 6.257, 4.93], [1.707, 4.502, 12.077], [6.485, 9.332, 0.166], [9.492, 1.555, 5.58], [11.266, 10.25, 13.53], [7.586, 1.264, 13.513], [13.074, 9.51, 7.804], [9.328, 7.363, 10.517], [1.862, 12.257, 8.152], [3.941, 6.79, 0.541], [7.948, 9.626, 3.945], [6.142, 3.102, 2.748], [5.525, 11.941, 9.305], [13.481, 4.621, 2.338], [2.927, 2.732, 8.779], [12.904, 8.017, 11.04], [4.839, 11.442, 4.957], [10.975, 6.468, 0.116], [2.747, 9.128, 9.708]], "Si": [[7.484, 6.137, 11.113], [10.589, 0.191, 4.057], [4.137, 7.841, 6.31], [12.443, 6.585, 1.865], [9.698, 1.142, 0.746], [12.284, 4.437, 8.478], [5.765, 7.346, 12.975], [1.194, 0.59, 12.766], [9.801, 5.331, 9.591], [12.336, 8.269, 13.201], [3.452, 11.996, 3.231], [1.193, 3.589, 7.49], [2.014, 2.578, 10.858], [9.629, 13.194, 6.655], [1.681, 9.984, 7.905], [6.637, 8.135, 5.065]]}}, "run_times": ["a learned potential's quench at 0.5 K/ps in LAMMPS, 4 melts to a run, 4 runs (399 to 401 atoms): 6,428 to 6,690 s each on 4 vCPUs (AMD EPYC).", "a learned potential's quench of 6 small cells in LAMMPS (80 atoms): 224 s on 4 vCPUs (AMD EPYC).", "r²SCAN-D3 relaxation, 6 runs (79 to 81 atoms): 133 to 427 s each on 16 vCPUs (AMD EPYC).", "r²SCAN-D3 single point, 6 runs (79 to 81 atoms): 7 to 15 s each on 16 vCPUs (AMD EPYC).", "HSE06 single point, 6 runs (79 to 81 atoms): 25 to 74 s each on 16 vCPUs (AMD EPYC, Intel Xeon)."]}